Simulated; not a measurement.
{"material": "amorphous SiO₂/largely crystalline HfO₂ with an oxide layer of 50% Ge and 50% V, at 3.6×10¹⁴ cations/cm²", "family": "thinner and thicker dipole layers between amorphous silica and largely crystalline hafnia", "design": {"dopant": "V", "codopant": "Ge", "share": 50, "cations": 4}, "added_cations_1e14_per_cm2": {"Ge": 1.81, "V": 1.81}, "method": "Learned potentials made this structure. NEP89 quenched the two films, and PET-MAD relaxed them, and then, with every mass set to 25 u, melted the middle of the stack at 5000 K, held it at 3200 K for 4.5 ps, cooled it to 1400 K in 9 ps and then to 100 K, and relaxed it. r²SCAN at 500 eV (PAW, Γ point, dipole correction) then relaxed it for up to 12 steps, towards 0.12 eV/Å. Atoms tagged 0 stayed where the potentials put them, and those tagged 2 moved as one body. The undoped stacks' and crystalline oxides' values were calculated beforehand in the DFT code, with the same PAW files. A threshold shift is the vacuum step of a blank, which is the same stack with a layer of HfO₂, less this stack's. The blank's layer has as many cations as this one. What HSE06 adds to the blank is taken from a blank with eight. No cell was tested for whether bonds still join the silica to the hafnia.", "check_against_measurements": "At this dose the method failed its check. With La, Al and Y, mean shifts from the blank were 0.165 V off, where predicting no shift gives 0.166, though the three came out in the measured order. From the stack with no layer, which wasn't the check's zero, they were 0.05 V off. The measured values were interpolated or scaled from other doses, and the other elements and quantities are unchecked at this one. No measured shift was compared for Ge. No measured shift was compared for V.", "limits": "There is no silicon channel, gate metal or fixed charge, and the layer was put at the interface by hand. The potentials have no explicit long-range electrostatics. PET-MAD's energies favour large dipoles more than r²SCAN's do, so it probably exaggerates differences between layers. The slab's free faces can set its gap. The melt's height is fixed by an assumed volume for each oxide, which the added thickness mostly repeats.", "note": "This is one small glass. Its step scatters from glass to glass by 0.6 to 1.2 V, depending on the layer, so only the mean of many is a prediction. A state's shares are as the DFT code divides it among the atoms, and another division would give other shares.", "zero_of_the_shifts": "The blank only adds HfO₂ to HfO₂, which should shift nothing, yet its vacuum step lies 0.21 ± 0.05 V from that of the stack with no layer, for an unknown cause. So the zero of these shifts is unsure by about that much, and those from the blank were mostly more negative than the measured ones. This layer's mean shift is negative from the blank and positive from the stack with no layer, so the calculation doesn't show which way it moves a threshold.", "threshold_shift_of_all_cells_V": {"mean": -0.14, "standard_error": 0.072, "cells": 121, "mean_from_the_stack_with_no_layer": 0.063}, "left_out_of_the_mean_because": "the gap was under 0.2 eV", "r2SCAN": {"vacuum_step_hafnia_less_silica_eV": -2.925, "slab_gap_eV": 0.032, "highest_filled_state_shares": {"O": 0.94, "Si": 0.06, "Hf": 0.0, "Ge": 0.0, "V": 0.0}, "lowest_empty_state_shares": {"O": 0.2, "Si": 0.0, "Hf": 0.03, "Ge": 0.0, "V": 0.77}, "threshold_shift_V": 0.608, "largest_force_left_eV_per_angstrom": 0.105, "dopants": {"Ge": {"effective_coordination_number": 3.98, "oxygen_bond_angstrom": 1.75, "share_of_its_oxygens_on_Si": 0.38, "share_of_its_oxygens_on_Hf": 0.5}, "V": {"effective_coordination_number": 3.64, "oxygen_bond_angstrom": 1.728, "share_of_its_oxygens_on_Si": 0.0, "share_of_its_oxygens_on_Hf": 0.78}}, "Si_O_Si_bridges": 44, "oxygens_on_one_Si": 8, "O_O_bonds": 0}, "structure_from_the_learned_potentials": {"cell_angstrom": [10.5, 10.5, 28.0], "elements": "O O Si O Si O O O O O Si Si O O O O O O O Si O O Si O O O O O Si O O O O Si O Si O Si O O Si O O O Si O O O Si O Si Si Si Si Si O O O O O O O O O Si Si Si Si O Si O Si Hf O O O Hf Hf O O O O O O Hf Hf O O O O O O O O O O O O O O O Hf Hf O O Hf Hf O O Hf Hf O O O Hf O O Hf Hf Hf O Hf O O O O O Hf O O Hf Hf O Hf O O O O Hf Hf O O Hf Hf O Ge O O O Ge O V O O O V O", "tags": "0001001101111000001110110011010100000101011001001011111111001111100000001122122121212221211112212222221121111222212211221121211222112111121211121111111111111", "positions_angstrom": [[3.497, 2.172, 6.173], [4.709, 10.22, 8.5], [0.591, 2.062, 8.535], [7.472, 2.61, 9.066], [2.102, 1.363, 6.184], [1.678, 7.81, 5.076], [0.613, 1.946, 10.161], [3.038, 1.04, 10.196], [9.574, 1.588, 8.192], [8.272, 0.729, 10.556], [6.941, 4.004, 9.601], [9.43, 4.984, 11.321], [5.685, 3.977, 10.606], [1.025, 2.388, 5.518], [9.637, 4.157, 6.266], [4.038, 8.484, 5.728], [7.383, 0.137, 8.142], [5.687, 0.768, 6.333], [4.876, 7.652, 10.572], [4.346, 4.647, 11.136], [10.18, 6.006, 10.258], [10.448, 8.305, 8.808], [4.412, 1.029, 9.468], [8.063, 4.69, 10.519], [1.365, 6.654, 7.456], [8.922, 6.267, 7.887], [8.208, 7.782, 9.994], [2.316, 7.771, 9.735], [2.509, 8.99, 5.834], [9.088, 8.783, 12.323], [2.26, 10.498, 5.308], [4.057, 1.397, 13.285], [4.19, 7.248, 8.104], [8.236, 1.189, 9.01], [9.948, 6.637, 5.541], [6.011, 10.142, 7.475], [7.526, 5.428, 5.847], [3.746, 7.039, 9.603], [5.747, 3.474, 6.248], [6.846, 7.169, 12.175], [4.978, 2.168, 6.788], [9.144, 5.777, 12.7], [10.106, 3.583, 11.772], [4.911, 2.234, 8.431], [9.001, 5.64, 6.395], [4.682, 5.712, 12.382], [5.216, 6.1, 6.208], [1.629, 1.094, 7.732], [0.326, 2.116, 11.747], [0.963, 3.523, 7.895], [5.148, 7.272, 12.105], [9.455, 7.052, 9.212], [6.859, 0.619, 11.373], [3.058, 2.674, 13.037], [7.804, 8.353, 11.431], [3.588, 5.476, 9.982], [3.402, 3.522, 11.716], [1.56, 2.17, 12.806], [6.573, 4.87, 8.301], [2.074, 9.091, 7.386], [8.627, 10.106, 14.486], [5.614, 1.144, 10.582], [9.965, 0.882, 12.431], [4.737, 7.98, 19.221], [9.705, 10.014, 13.264], [6.244, 4.941, 6.694], [4.938, 7.596, 6.736], [1.471, 7.997, 8.382], [6.199, 8.6, 7.008], [1.042, 6.544, 5.857], [1.518, 5.007, 5.573], [0.704, 3.779, 6.293], [9.796, 3.684, 18.7], [5.334, 4.639, 16.909], [6.374, 6.504, 21.109], [9.874, 3.98, 20.919], [6.379, 4.37, 18.696], [8.124, 5.388, 21.401], [8.119, 9.267, 22.855], [8.016, 10.482, 19.35], [6.374, 3.979, 20.918], [5.825, 2.439, 15.339], [2.873, 6.503, 21.111], [5.711, 10.235, 14.799], [4.623, 5.389, 21.401], [1.122, 0.141, 21.387], [8.127, 6.828, 22.921], [7.769, 3.19, 17.525], [9.873, 1.26, 21.101], [4.627, 0.022, 19.166], [6.469, 7.851, 14.584], [5.497, 2.416, 18.234], [4.494, 5.079, 19.287], [4.621, 9.268, 22.859], [4.623, 6.828, 22.924], [2.817, 5.126, 17.402], [6.37, 9.231, 20.906], [4.622, 4.014, 22.87], [9.874, 6.506, 21.099], [4.621, 1.572, 22.916], [9.874, 9.234, 20.904], [6.374, 7.978, 22.492], [4.808, 4.747, 15.029], [6.887, 0.422, 17.043], [2.873, 9.229, 20.905], [7.781, 6.367, 13.976], [7.421, 9.157, 15.713], [9.957, 5.019, 17.176], [3.326, 3.655, 14.312], [1.122, 5.388, 21.4], [9.874, 7.976, 22.486], [1.124, 4.015, 22.872], [1.123, 1.572, 22.918], [6.584, 6.367, 18.098], [2.873, 7.977, 22.492], [2.872, 1.255, 21.1], [1.267, 10.241, 19.232], [4.429, 8.608, 14.991], [9.873, 2.722, 22.499], [6.373, 2.721, 22.498], [2.757, 9.446, 15.744], [3.056, 9.289, 18.887], [8.122, 4.014, 22.874], [8.282, 5.038, 19.253], [2.871, 3.979, 20.916], [6.701, 9.515, 11.538], [2.625, 7.611, 17.924], [4.621, 0.139, 21.386], [1.118, 6.827, 22.922], [6.373, 1.256, 21.103], [6.28, 9.355, 18.756], [1.115, 6.338, 17.302], [8.123, 1.572, 22.92], [8.583, 6.674, 17.642], [1.084, 4.78, 19.221], [5.399, 8.614, 16.905], [0.984, 7.295, 15.623], [1.122, 9.267, 22.858], [9.886, 10.278, 18.479], [8.123, 0.142, 21.386], [4.19, 6.619, 15.554], [8.004, 8.673, 17.667], [4.536, 6.636, 17.653], [2.873, 2.721, 22.496], [6.611, 4.892, 14.288], [1.061, 9.045, 15.492], [4.306, 8.218, 13.066], [10.288, 7.413, 18.332], [6.918, 1.378, 12.821], [5.628, 1.265, 13.99], [10.007, 1.784, 18.325], [2.797, 4.143, 18.915], [2.724, 2.644, 18.469], [0.622, 9.505, 13.871], [0.008, 9.816, 16.666], [6.518, 2.077, 16.989], [8.567, 7.113, 15.689]]}, "structure_after_r2SCAN": {"cell_angstrom": [10.5, 10.5, 28.0], "elements": "O O Si O Si O O O O O Si Si O O O O O O O Si O O Si O O O O O Si O O O O Si O Si O Si O O Si O O O Si O O O Si O Si Si Si Si Si O O O O O O O O O Si Si Si Si O Si O Si Hf O O O Hf Hf O O O O O O Hf Hf O O O O O O O O O O O O O O O Hf Hf O O Hf Hf O O Hf Hf O O O Hf O O Hf Hf Hf O Hf O O O O O Hf O O Hf Hf O Hf O O O O Hf Hf O O Hf Hf O Ge O O O Ge O V O O O V O", "tags": "0001001101111000001110110011010100000101011001001011111111001111100000001122122121212221211112212222221121111222212211221121211222112111121211121111111111111", "positions_angstrom": [[3.497, 2.172, 6.173], [4.709, 10.22, 8.5], [0.591, 2.062, 8.535], [7.472, 2.603, 9.069], [2.102, 1.363, 6.184], [1.678, 7.81, 5.076], [0.67, 1.94, 10.154], [3.096, 1.057, 10.253], [9.574, 1.588, 8.192], [8.31, 0.723, 10.554], [6.992, 4.015, 9.593], [9.533, 4.971, 11.275], [5.763, 4.0, 10.628], [1.025, 2.388, 5.518], [9.637, 4.157, 6.266], [4.038, 8.484, 5.728], [7.383, 0.137, 8.142], [5.687, 0.768, 6.333], [4.901, 7.66, 10.58], [4.416, 4.653, 11.152], [10.252, 6.002, 10.212], [10.448, 8.305, 8.808], [4.436, 1.03, 9.474], [8.16, 4.66, 10.491], [1.365, 6.654, 7.456], [8.922, 6.267, 7.887], [8.251, 7.768, 10.01], [2.324, 7.762, 9.733], [2.509, 8.99, 5.834], [9.17, 8.782, 12.335], [2.26, 10.498, 5.308], [4.166, 1.374, 13.357], [4.19, 7.248, 8.104], [8.236, 1.189, 9.01], [9.948, 6.637, 5.541], [6.011, 10.142, 7.475], [7.526, 5.428, 5.847], [3.76, 7.045, 9.608], [5.747, 3.474, 6.248], [6.933, 7.159, 12.174], [4.978, 2.168, 6.788], [9.263, 5.786, 12.649], [10.234, 3.596, 11.769], [4.911, 2.234, 8.431], [9.001, 5.64, 6.395], [4.771, 5.713, 12.394], [5.216, 6.1, 6.208], [1.629, 1.094, 7.732], [0.449, 2.123, 11.743], [0.963, 3.523, 7.895], [5.24, 7.26, 12.091], [9.48, 7.042, 9.198], [6.902, 0.612, 11.371], [3.179, 2.663, 13.076], [7.88, 8.361, 11.442], [3.632, 5.482, 10.018], [3.519, 3.508, 11.759], [1.668, 2.186, 12.832], [6.573, 4.87, 8.301], [2.074, 9.091, 7.386], [8.82, 10.133, 14.499], [5.652, 1.117, 10.582], [10.092, 0.877, 12.416], [5.062, 7.942, 19.277], [9.851, 10.01, 13.241], [6.244, 4.941, 6.694], [4.938, 7.596, 6.736], [1.471, 7.997, 8.382], [6.199, 8.6, 7.008], [1.042, 6.544, 5.857], [1.518, 5.007, 5.573], [0.704, 3.779, 6.293], [10.167, 3.691, 18.72], [5.672, 4.677, 16.935], [6.732, 6.425, 21.148], [10.232, 3.902, 20.958], [6.72, 4.35, 18.7], [8.481, 5.309, 21.44], [8.477, 9.188, 22.894], [8.366, 10.406, 19.385], [6.732, 3.9, 20.957], [6.043, 2.439, 15.366], [3.231, 6.424, 21.15], [5.897, 10.249, 14.875], [4.981, 5.31, 21.44], [1.48, 0.062, 21.426], [8.484, 6.75, 22.96], [8.074, 3.185, 17.486], [10.23, 1.181, 21.14], [4.993, -0.015, 19.218], [6.698, 7.892, 14.58], [5.81, 2.426, 18.24], [4.842, 5.04, 19.323], [4.979, 9.189, 22.898], [4.981, 6.749, 22.964], [3.146, 5.106, 17.416], [6.728, 9.153, 20.945], [4.979, 3.936, 22.91], [10.231, 6.427, 21.138], [4.979, 1.494, 22.955], [10.231, 9.156, 20.943], [6.732, 7.899, 22.531], [5.007, 4.712, 15.078], [7.196, 0.422, 17.075], [3.231, 9.15, 20.944], [7.947, 6.379, 13.951], [7.658, 9.158, 15.73], [10.306, 5.035, 17.201], [3.508, 3.643, 14.347], [1.48, 5.31, 21.439], [10.231, 7.897, 22.526], [1.482, 3.936, 22.911], [1.48, 1.493, 22.957], [6.936, 6.363, 18.159], [3.231, 7.899, 22.531], [3.23, 1.176, 21.139], [1.606, 10.192, 19.264], [4.656, 8.59, 15.011], [10.231, 2.643, 22.538], [6.73, 2.642, 22.537], [2.982, 9.476, 15.673], [3.412, 9.261, 18.926], [8.48, 3.935, 22.913], [8.628, 4.974, 19.283], [3.229, 3.9, 20.955], [6.77, 9.512, 11.581], [2.964, 7.614, 17.932], [4.979, 0.06, 21.425], [1.476, 6.748, 22.961], [6.73, 1.177, 21.142], [6.625, 9.293, 18.795], [1.452, 6.362, 17.309], [8.48, 1.494, 22.959], [8.911, 6.663, 17.612], [1.43, 4.78, 19.268], [5.683, 8.595, 16.947], [1.267, 7.32, 15.641], [1.479, 9.188, 22.897], [10.232, 10.27, 18.483], [8.48, 0.063, 21.425], [4.464, 6.606, 15.598], [8.307, 8.65, 17.655], [4.877, 6.621, 17.675], [3.231, 2.642, 22.535], [6.764, 4.923, 14.269], [1.29, 9.069, 15.442], [4.472, 8.208, 13.113], [10.602, 7.441, 18.315], [6.99, 1.381, 12.817], [5.752, 1.257, 14.03], [10.322, 1.777, 18.386], [3.141, 4.116, 18.937], [3.018, 2.623, 18.464], [0.766, 9.465, 13.83], [0.278, 9.849, 16.645], [6.817, 2.069, 16.983], [8.795, 7.076, 15.668]]}, "run_times": ["melt and quench of 2 cells with the learned potential PET-MAD, 64 runs (157 atoms): 1,964 to 4,456 s each on 4 vCPUs (AMD EPYC, Intel Xeon).", "r²SCAN relaxation, 128 runs (157 atoms): 90 to 927 s each on 16 vCPUs (AMD EPYC, Intel Xeon).", "HSE06 single point, 4 runs (157 atoms): 409 to 701 s each on 16 vCPUs (AMD EPYC)."]}